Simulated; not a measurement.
{"reaction": "[Co(H₂O)₆]³⁺ + C₂H₇NO ⇌ [Co(C₂H₇NO)(H₂O)₄]³⁺ + 2 H₂O", "what": "Binding of C₂H₇NO, to give Co(III) with 1 × ethanolamine, at a net charge of +3", "ligand": {"name": "ethanolamine", "as_a_neutral_molecule": "C₂H₇NO", "SMILES_without_its_movable_protons,_and_with_its_donors_numbered": "[NH2:1]CC[O-:2]"}, "about": "An equilibrium in water at 25 °C and infinite dilution, of the sort that decides what wet etches, cleans and polishes dissolve and keep in solution. A complex here has one central atom, and is given in its lowest form found, with whatever number of bound waters that has. Ions and ligands are crossed to fill series, so many of these species would really precipitate, polymerise or react further, or form too slowly to be seen, and none of that is considered.", "series": ["Binding of C₂H₇NO, to give M(III) with 1 × ethanolamine, at a net charge of +3", "Binding of L, with a charge of 0, to give Co(III) with 1 × L, at a net charge of +3", "Binding of C₂H₇NO, to give Co(III) with n × ethanolamine, at a net charge of +3"], "method": {"solvent": "There are two models of the water, both inside a continuum. The fuller one gives each solute 12 explicit outer waters, beyond any that are bound to its centre. The other has no outer waters. The continuum has no hydrogen bonds, and hydrates small or highly charged ions too weakly, so without outer waters a reaction that neutralises charge is often too favourable by many powers of ten.", "structures": "The learned potential OrbMol-v2, with a cheap continuum and corrections from DFT, searched the number of bound waters, the donors, the protons' places, the shape and the conformation. The lowest forms were then relaxed in B3LYP-D4 by PySCF, in C-PCM water with SMD's radii, with def2-SVP on H to F, def2-TZVP on heavier atoms (less the main groups' f functions), and diffuse functions on N, chalcogens and halogens. They were ranked by their free energy in ωB97M-V, the main method, less 8 kJ/mol for each bound water, which is our estimate of its gain from outer waters. The lowest was given outer waters, as were any close second and any likely form with one or two more bound waters, which may last only among outer ones. The lowest of those was then taken, by that method and the potential's vibrations, or by DFT's own where those were in doubt. It's used in every method. The model with no outer waters uses the form from which that cluster was begun, which needn't be its own lowest. Except under its clusters, a species is described below as it is with no outer waters.", "outer_waters": "The learned potential searched about 250 arrangements of the outer waters on that form, and B3LYP-D4 relaxed the whole of the likeliest cluster in which the solute keeps its protons and ligands. Its vibrations are from one-sided differences of DFT's forces, less the potential's estimate of their anharmonic error. A solute X has the chemical potential of X(H₂O)₁₂, less that of (H₂O)₁₂ at a twelfth of the liquid's concentration. One minimum so stands for the liquid's many arrangements. Bound waters may come off as it relaxes, which leaves more than 12 outer ones, and those further ones are subtracted at water's own chemical potential. The solute's conformation isn't searched again among the waters, so it may keep an inner hydrogen bond that they would really open. A free ligand, or an ion with only water's ligands, usually has the mean of two or three independent searches. Any CCSD(T) value with outer waters is ωB97M-V's, plus what CCSD(T) changes in the reaction without them, in which each proton is for this counted as H₃O⁺ less H₂O. There is none if a species has another form among the waters.", "free_energies": "All methods share the terms for nuclear motion: a rigid rotor with B3LYP-D4's unscaled harmonic vibrations, from differences of its forces, with Grimme's free-rotor entropy for modes under about 100 cm⁻¹. Small imaginary wavenumbers, which waters' nearly free turns often give, count as real. The terms include the spin's multiplicity and the symmetry number, which for a complex and its clusters is that of its donors on the nearest ideal polyhedron, halved if it's chiral and its ligand isn't. A linear complex has the whole molecule's, if that is larger. Other forms, conformers and orbital degeneracy aren't counted. Solutes are at 1 mol/L, and water is the pure liquid.", "stand_ins": "So it searched again, with a closed-shell element standing in for the centre, for the forms of [Co(C₂H₇NO)(H₂O)₄]³⁺. DFT relaxed both results with the real element, and the second was taken if it was clearly lower or a new form.", "energies": "Final energies are single points by PySCF, in the def2-TZVPD basis with density fitting, in SMD's continuum of water at 25 °C, with SMD18's radii for Br and I and at least 2 Å for each metal. Elements past Kr have def2's scalar-relativistic core potentials, and there is no other relativity, no spin–orbit coupling and no counterpoise correction. The second continuum is C-PCM, with 1.2 times the van der Waals radii (1.32 Å for H, and at least 2.4 Å for metals) and no surface tensions. The values in a vacuum are on the same structures. There most ions with two or more negative charges don't bind their last electrons, which only the basis holds in. CCSD(T) is a composite estimate of its basis limit in a vacuum, with ωB97M-V's solvation energy added: Hartree–Fock in quadruple zeta, MP2's correlation extrapolated from triple and quadruple zeta (both by PySCF), and Psi4's DLPNO-CCSD(T) less its local MP2 in triple zeta, with its normal cut-offs, but for a tight one on pairs and looser ones on triples. The bases are jun-cc-pV(n+d)Z for H, B to F and Al to Cl, cc-pwCVnZ for the d block, and aug-cc-pwCVnZ less its highest diffuse shell for the heavier p block, with core potentials from Cu on. The d block's outer cores and the heavier p block's d shells are correlated, and other cores are frozen. On 14 small reactions of ours, the local approximation was 0.014 eV (0.6% of their mean size) from canonical CCSD(T) on average, and at most 0.04 eV (3%), and bound every complex a little too weakly.", "water": "With outer waters, a water molecule's chemical potential is the step from (H₂O)₁₂ to (H₂O)₁₃, by the means of about 16 searches of each. Without them, it's that of one molecule in the continuum, at 55.34 mol/L.", "properties": "Charges, spins and Wiberg's bond orders are of ωB97M-V's orbitals in SMD, in intrinsic atomic orbitals that are built on the free atoms' Hartree–Fock orbitals. The frontier levels are that calculation's too, where the lowest empty one is often a diffuse state, and the dipole is about the centre of mass.", "tests": "Of 464 species that were searched again with twice the starts, 13 came out over 14 kJ/mol lower with outer waters, which is 2.5 powers of ten in a constant, and 13 as much higher. The largest fall was 25 kJ/mol. Of 925 searches of outer waters on ions that had several, 1 ended over 25 kJ/mol above their middle one, or the lower of two. Such a stray is left out, but wouldn't be noticed in a complex with a ligand, which nearly always has only one. In 189 reactions with no outer waters, ωB97M-V/def2-QZVPPD was 2.9 kJ/mol from the main method on average (4.2% of their free energies' mean size). In 189 reactions with no outer waters, ωB97M-V by Psi4 was 0.9 kJ/mol from the main method on average (1.3% of their free energies' mean size).", "runs": "The runs below include those on rival forms, whose warnings needn't apply to the forms that are used."}, "results": [{"model": "with 12 outer waters", "equation": "[Co(H₂O)₆]³⁺ + C₂H₇NO ⇌ [Co(C₂H₇NO)(H₂O)₄]³⁺ + 2 H₂O", "known_error": "Against 553 binding constants that were measured, or follow from measured constants, ωB97M-V's values with 12 outer waters were 2.5 powers of ten off on average (50% of their mean size), with a mean error of +1.8. The other methods' average misses were: PBE0-D3(BJ) 3.3, r²SCAN-D4 2.9, CCSD(T) 2.5 (on 131). Between like-charged cases that differ only in the ion or the ligand, the 2741 changes were off by 67% of their measured mean size, and 92% of the 1754 of a power of ten or more had the right sign. Within one oxidation state, the 2708 changes were off by 67% of their measured mean size, and 92% of the 1736 of a power of ten or more had the right sign. The check of ωB97M-V, whose marks were 2 powers of ten, 50% and 85%, was missed. For the 172 with a ligand that we class, like this one, as binding by two donors, the mean error was +2.3, with a standard deviation of 1.8. For the 2 with this ion, the mean error was +4.0. Too few have this case's charges or this ligand to give an error for those.", "scatter": "Independent searches of one solute's outer waters scatter by about 6 kJ/mol, which here is a standard deviation of about 1.3 in the value.", "log₁₀ K of binding": {"ωB97M-V": 11.7, "PBE0-D3(BJ)": 12.6, "r²SCAN-D4": 11.7, "CCSD(T)": 14.1}, "agreement": "The 4 methods agree in sign, and span 2.4, or 21% of ωB97M-V's value. They share the structures and the model of the water, whose errors aren't in that spread."}, {"model": "with no outer waters", "equation": "[Co(H₂O)₆]³⁺ + C₂H₇NO ⇌ [Co(C₂H₇NO)(H₂O)₄]³⁺ + 2 H₂O", "known_error": "Against 553 binding constants that were measured, or follow from measured constants, ωB97M-V's values with no outer waters were 9.3 powers of ten off on average (185% of their mean size), with a mean error of +9.3. The other methods' average misses were: PBE0-D3(BJ) 10.0, r²SCAN-D4 10.1, LC-ωPBE-D3(BJ) 10.4, CCSD(T) 9.1 (on 188). Between like-charged cases that differ only in the ion or the ligand, the 2741 changes were off by 121% of their measured mean size, and 93% of the 1754 of a power of ten or more had the right sign. Within one oxidation state, the 2708 changes were off by 120% of their measured mean size, and 93% of the 1736 of a power of ten or more had the right sign. The check of ωB97M-V, whose marks were 2 powers of ten, 50% and 85%, was missed. For the 172 with a ligand that we class, like this one, as binding by two donors, the mean error was +9.8, with a standard deviation of 4.6. For the 2 with this ion, the mean error was +27.5. Too few have this case's charges or this ligand to give an error for those.", "log₁₀ K of binding": {"ωB97M-V": 16.2, "PBE0-D3(BJ)": 17.0, "r²SCAN-D4": 16.4, "LC-ωPBE-D3(BJ)": 18.5, "CCSD(T)": 18.6}, "agreement": "The 5 methods agree in sign, and span 2.4, or 15% of ωB97M-V's value. They share the structures and the model of the water, whose errors aren't in that spread.", "in_another_continuum": {"ωB97M-V in C-PCM": 20.0}}], "free_energy's_parts_kJ_per_mol": {"ωB97M-V energy in a vacuum": -197.3, "ωB97M-V SMD solvation": 116.3, "B3LYP-D4 nuclear motion, with spin and symmetry": -11.2, "total with no outer waters": -92.2, "ωB97M-V change to the model with outer waters": 25.4, "total with 12 outer waters": -66.8}, "species": [{"species": "[Co(H₂O)₆]³⁺", "spin": "singlet", "spins_tried": ["singlet", "quintet"], "coordination_number": 6, "shape": "octahedral", "bonds_to_the_centre": [{"donor": "H₂O", "B3LYP-D4_lengths_Å": [1.91, 1.91, 1.911, 1.911, 1.911, 1.911], "ωB97M-V_bond_orders": [0.37, 0.37, 0.37, 0.37, 0.37, 0.36]}], "ωB97M-V_charges_e": {"Co": 1.54, "H₂O, on average": 0.24}, "most_positive_proton": {"on": "O", "ωB97M-V_charge_e": 0.46, "B3LYP-D4_bond_length_Å": 0.976}, "ωB97M-V_levels_eV": {"highest filled": -13.419, "lowest empty": -1.628}, "ωB97M-V_dipole_D": 0.04, "ωB97M-V_SMD_solvation_energy_kJ_per_mol": -2060.3, "CCSD_T1_diagnostic": 0.0243, "B3LYP-D4_zero_point_energy_kJ_per_mol": 414.8, "B3LYP-D4_symmetric_stretch_of_the_bonds_to_the_centre_cm⁻¹": 479, "symmetry_number": 24, "searched": {"relaxations by the learned potential": 660, "constitutions ranked by DFT": 13, "forms that DFT began to relax": 17}, "other_forms": [{"form": "[Co(H₂O)₆]³⁺", "spin": "quintet", "shape": "octahedral", "donors": {"H₂O": 6}, "free_energy_above_it_with_no_outer_waters_kJ_per_mol": {"ωB97M-V": 48.0, "PBE0-D3(BJ)": 7.3, "r²SCAN-D4": 40.2, "LC-ωPBE-D3(BJ)": 44.9}}], "its_clusters_with_outer_waters": [{"hydrogen_bonds_given_to_the_outer_waters": 12, "hydrogen_bonds_taken_from_them": 1, "ωB97M-V_charge_on_them_e": 1.0, "B3LYP-D4_bonds_to_the_centre_Å": {"H₂O": [1.903, 1.908, 1.917, 1.922, 1.932, 1.935]}, "ωB97M-V_chemical_potential_less_that_with_no_outer_waters_kJ_per_mol": -106.9}, {"hydrogen_bonds_given_to_the_outer_waters": 12, "hydrogen_bonds_taken_from_them": 2, "ωB97M-V_charge_on_them_e": 1.0, "B3LYP-D4_bonds_to_the_centre_Å": {"H₂O": [1.906, 1.911, 1.916, 1.928, 1.935, 1.939]}, "ωB97M-V_chemical_potential_less_that_with_no_outer_waters_kJ_per_mol": -105.2}, {"hydrogen_bonds_given_to_the_outer_waters": 12, "hydrogen_bonds_taken_from_them": 0, "ωB97M-V_charge_on_them_e": 1.06, "B3LYP-D4_bonds_to_the_centre_Å": {"H₂O": [1.906, 1.91, 1.916, 1.918, 1.925, 1.927]}, "ωB97M-V_chemical_potential_less_that_with_no_outer_waters_kJ_per_mol": -120.7}]}, {"species": "C₂H₇NO", "spin": "singlet", "the_ligands'_movable_protons_are_on": {"alcohol O": 1}, "most_positive_proton": {"on": "O", "ωB97M-V_charge_e": 0.397, "B3LYP-D4_bond_length_Å": 0.97}, "ωB97M-V_most_negative_donor's_charge_e": -0.72, "ωB97M-V_levels_eV": {"highest filled": -9.259, "lowest empty": 1.244}, "ωB97M-V_dipole_D": 1.69, "ωB97M-V_SMD_solvation_energy_kJ_per_mol": -39.8, "CCSD_T1_diagnostic": 0.0097, "B3LYP-D4_zero_point_energy_kJ_per_mol": 255.5, "symmetry_number": 1, "searched": {"relaxations by the learned potential": 132, "constitutions ranked by DFT": 2, "forms that DFT began to relax": 4}, "its_clusters_with_outer_waters": [{"hydrogen_bonds_given_to_the_outer_waters": 1, "hydrogen_bonds_taken_from_them": 3, "ωB97M-V_charge_on_them_e": -0.17, "ωB97M-V_chemical_potential_less_that_with_no_outer_waters_kJ_per_mol": 5.1}, {"hydrogen_bonds_given_to_the_outer_waters": 2, "hydrogen_bonds_taken_from_them": 3, "ωB97M-V_charge_on_them_e": -0.16, "ωB97M-V_chemical_potential_less_that_with_no_outer_waters_kJ_per_mol": 7.3}, {"hydrogen_bonds_given_to_the_outer_waters": 1, "hydrogen_bonds_taken_from_them": 2, "ωB97M-V_charge_on_them_e": -0.12, "ωB97M-V_chemical_potential_less_that_with_no_outer_waters_kJ_per_mol": 11.8}]}, {"species": "[Co(C₂H₇NO)(H₂O)₄]³⁺", "spin": "singlet", "spins_tried": ["singlet", "quintet"], "coordination_number": 6, "shape": "octahedral", "opposite_each_other": ["H₂O and H₂O", "H₂O and alcohol OH of C₂H₇NO", "H₂O and amine N of C₂H₇NO"], "bonds_to_the_centre": [{"donor": "alcohol OH of C₂H₇NO", "B3LYP-D4_lengths_Å": [1.912], "ωB97M-V_bond_orders": [0.36]}, {"donor": "amine N of C₂H₇NO", "B3LYP-D4_lengths_Å": [1.923], "ωB97M-V_bond_orders": [0.54]}, {"donor": "H₂O", "B3LYP-D4_lengths_Å": [1.92, 1.921, 1.922, 1.959], "ωB97M-V_bond_orders": [0.35, 0.34, 0.35, 0.28]}], "ωB97M-V_charges_e": {"Co": 1.46, "C₂H₇NO": 0.65, "H₂O, on average": 0.22}, "the_ligands'_movable_protons_are_on": {"alcohol O, bound to the centre": 1}, "most_positive_proton": {"on": "O", "ωB97M-V_charge_e": 0.459, "B3LYP-D4_bond_length_Å": 0.976}, "ωB97M-V_levels_eV": {"highest filled": -12.173, "lowest empty": -1.293}, "ωB97M-V_dipole_D": 3.64, "ωB97M-V_SMD_solvation_energy_kJ_per_mol": -1922.3, "CCSD_T1_diagnostic": 0.0254, "B3LYP-D4_zero_point_energy_kJ_per_mol": 550.4, "symmetry_number": 1, "searched": {"relaxations by the learned potential": 528, "constitutions ranked by DFT": 31, "forms that DFT began to relax": 23}, "other_forms": [{"form": "[Co(C₂H₇NO)(H₂O)₅]³⁺", "spin": "singlet", "shape": "octahedral", "donors": {"amine N of C₂H₇NO": 1, "H₂O": 5}, "the_ligands'_movable_protons_are_on": {"alcohol O": 1}, "free_energy_above_it_with_no_outer_waters_kJ_per_mol": {"ωB97M-V": 22.2, "PBE0-D3(BJ)": 18.4, "r²SCAN-D4": 16.1, "LC-ωPBE-D3(BJ)": 25.7}}, {"form": "[Co(C₂H₇NO)(H₂O)₅]³⁺", "spin": "quintet", "shape": "octahedral", "donors": {"alcohol O of C₂H₇NO": 1, "H₂O": 5}, "the_ligands'_movable_protons_are_on": {"amine N": 1}, "free_energy_above_it_with_no_outer_waters_kJ_per_mol": {"ωB97M-V": 22.3, "PBE0-D3(BJ)": -20.6, "r²SCAN-D4": 0.5, "LC-ωPBE-D3(BJ)": 20.6}}], "B3LYP-D4_harmonic_wavenumbers_cm⁻¹": "96 118 152 159 179 186 214 222 227 263 265 281 304 317 351 421 438 468 493 503 517 577 597 648 657 696 720 767 810 855 868 874 906 912 986 1044 1062 1159 1191 1239 1285 1315 1383 1438 1447 1465 1569 1581 1583 1618 1624 3091 3094 3159 3172 3443 3515 3682 3684 3690 3695 3704 3751 3752 3763 3776", "B3LYP-D4_atoms_Å": "Co 0.000 0.000 0.000; N 0.235 -1.186 -1.495; C 0.946 -2.413 -1.047; C 0.419 -2.766 0.322; O 0.484 -1.509 1.070; H -0.700 -1.410 -1.856; H 0.749 -0.716 -2.250; H 2.020 -2.185 -1.006; H 0.776 -3.231 -1.761; H -0.627 -3.103 0.293; H 1.046 -3.504 0.838; O -0.243 1.169 1.553; O -0.359 1.493 -1.155; O 1.842 0.540 -0.014; O -1.867 -0.458 0.046; H -2.455 0.317 0.122; H 2.158 0.912 -0.858; H 0.570 1.287 2.078; H -1.115 1.389 -1.763; H 2.479 -0.151 0.246; H 0.023 -1.574 1.928; H -0.933 0.883 2.178; H -0.539 2.300 -0.637; H -2.113 -1.058 0.775", "forms_compared_with_outer_waters": {"about": "Each is from its own search, and as DFT left it. Their free energies are by ωB97M-V and the learned potential's vibrations, and are unsure by about 10 kJ/mol. ", "forms": [{"form": "[Co(C₂H₇NO)(H₂O)₄]³⁺", "spin": "singlet", "shape": "octahedral", "donors": {"amine N of C₂H₇NO": 1, "alcohol OH of C₂H₇NO": 1, "H₂O": 4}, "the_ligands'_movable_protons_are_on": {"alcohol O, bound to the centre": 1}, "free_energy_kJ_per_mol": 0}, {"form": "[Co(C₂H₇NO)(H₂O)₅]³⁺", "spin": "singlet", "shape": "octahedral", "donors": {"amine N of C₂H₇NO": 1, "H₂O": 5}, "the_ligands'_movable_protons_are_on": {"alcohol O": 1}, "free_energy_kJ_per_mol": 24}]}, "its_clusters_with_outer_waters": [{"hydrogen_bonds_given_to_the_outer_waters": 10, "hydrogen_bonds_taken_from_them": 0, "ωB97M-V_charge_on_them_e": 0.88, "B3LYP-D4_bonds_to_the_centre_Å": {"alcohol OH of C₂H₇NO": [1.926], "amine N of C₂H₇NO": [1.933], "H₂O": [1.911, 1.916, 1.924, 1.936]}, "ωB97M-V_chemical_potential_less_that_with_no_outer_waters_kJ_per_mol": -95.5}], "the_first_cluster's_B3LYP-D4_atoms_Å": "Co 0.000 0.000 0.000; N 0.326 -0.706 -1.770; C 1.191 -1.908 -1.662; C 0.771 -2.653 -0.415; O 0.758 -1.655 0.631; H -0.570 -0.928 -2.225; H 0.776 0.022 -2.331; H 2.232 -1.572 -1.575; H 1.090 -2.538 -2.557; H -0.235 -3.086 -0.519; H 1.487 -3.441 -0.146; O -0.263 0.559 1.835; O -0.687 1.605 -0.778; O 1.764 0.767 -0.045; O -1.733 -0.817 0.053; H -2.160 -0.919 -0.843; H 1.810 1.688 0.324; H 0.475 0.404 2.474; H -1.622 1.572 -1.126; H 2.421 0.246 0.513; H 0.335 -2.003 1.480; H -0.769 1.379 2.077; H -0.609 2.460 -0.255; H -2.372 -0.305 0.638; O -0.983 6.109 -1.014; H -1.831 6.529 -0.797; H -1.045 5.912 -1.962; O 3.511 -0.385 1.561; H 3.772 -1.287 1.321; H 2.925 -0.483 2.349; O -5.177 1.387 -0.134; H -5.835 0.740 -0.430; H -4.682 0.942 0.593; O -0.486 3.893 0.503; H 0.474 3.876 0.715; H -0.661 4.695 -0.048; O -3.394 0.410 1.698; H -3.287 -0.234 2.434; H -2.948 1.234 1.996; O 2.120 3.237 1.020; H 2.857 3.707 0.597; H 2.362 3.181 1.959; O 1.593 -0.413 3.522; H 1.046 -1.231 3.542; H 1.722 -0.144 4.444; O -0.184 -2.439 2.930; H -1.107 -2.161 3.155; H -0.119 -3.380 3.151; O -1.858 2.620 2.399; H -1.820 3.020 3.281; H -1.451 3.268 1.770; O -2.719 -1.538 3.577; H -2.679 -1.181 4.479; H -3.365 -2.261 3.629; O -2.588 -0.933 -2.453; H -2.915 -0.001 -2.461; H -3.336 -1.493 -2.710; O -3.129 1.646 -1.872; H -3.920 1.606 -1.268; H -3.274 2.398 -2.466"}], "run_times": ["a search by a learned potential (OrbMol-v2, with a cheap continuum), with single points by B3LYP-D4 in C-PCM water in PySCF, 5 runs (3 to 22 atoms): 18 to 264 s each on 8 vCPUs (AMD EPYC, Intel Xeon).", "relaxation of the likeliest forms by B3LYP-D4 in C-PCM water, in PySCF, 5 runs (19 to 27 atoms): 275 to 1,758 s each on 8 vCPUs (AMD EPYC, Intel Xeon).", "a search by a learned potential (OrbMol-v2, with a cheap continuum), with single points and forces by B3LYP-D4 in C-PCM water in PySCF, 4 runs (19 to 30 atoms): 164 to 1,478 s each on 8 vCPUs (AMD EPYC, Intel Xeon).", "relaxation of the likeliest forms by B3LYP-D4 in C-PCM water, in PySCF, 2 runs (3 to 11 atoms): 17 to 141 s each on 4 vCPUs (AMD EPYC, Intel Xeon).", "vibrations by B3LYP-D4 in C-PCM water, in PySCF, 2 runs (3 to 11 atoms): 5 to 93 s each on 4 vCPUs (AMD EPYC).", "def2-TZVPD single points in PySCF, in four functionals in SMD water, and in ωB97M-V also in C-PCM and a vacuum, 20 runs (3 to 27 atoms): 11 to 1,837 s each on 4 vCPUs (AMD EPYC, Intel Xeon).", "vibrations by B3LYP-D4 in C-PCM water, in PySCF, 5 runs (19 to 27 atoms): 277 to 1,411 s each on 16 vCPUs (AMD EPYC).", "a search of outer waters by a learned potential (OrbMol-v2, with a cheap continuum), 8 runs (47 to 63 atoms): 714 to 1,574 s each on 32 vCPUs (AMD EPYC).", "relaxation with outer waters by B3LYP-D4 in C-PCM water, in PySCF, 8 runs (47 to 63 atoms): 538 to 2,024 s each on 16 vCPUs (AMD EPYC, Intel Xeon).", "vibrations with outer waters by B3LYP-D4 in C-PCM water, in PySCF, 12 runs (47 to 60 atoms): 1,372 to 2,974 s each on 32 vCPUs (AMD EPYC, Intel Xeon).", "def2-TZVPD single points in PySCF, in three functionals in SMD water, 6 runs (47 to 55 atoms): 525 to 1,646 s each on 16 vCPUs (AMD EPYC, Intel Xeon).", "a search by a learned potential (OrbMol-v2, with a cheap continuum and a closed-shell stand-in for the centre), with single points and forces by B3LYP-D4 in C-PCM water in PySCF (27 atoms): 1,047 s on 8 vCPUs (AMD EPYC).", "relaxation of the likeliest forms by B3LYP-D4 in C-PCM water, in PySCF (30 atoms): 2,844 s on 16 vCPUs (AMD EPYC).", "def2-TZVPD single points in PySCF, in three functionals in SMD water, 2 runs (60 to 63 atoms): 972 to 1,299 s each on 32 vCPUs (AMD EPYC, Intel Xeon)."]}